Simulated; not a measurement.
{"film": "CoSi2", "face": "CoSi₂(110)", "precursor": "Co(acac)2", "co_reactants": ["SiH3N(CH3)2"], "abbreviations": {"Hacac": "acetylacetone (enol), C5H8O2", "acac": "acetylacetonate, C5H7O2"}, "about": "A calculated cycle of thermal atomic layer deposition (ALD), in growth on one face of the film itself, so it says nothing of nucleation on another material. Its values are calculated, and use a measurement only where they say so. The precursor and the process may never have been tried, and volatility wasn't calculated. * marks an adsorbed species, (g) a gas and (s) a solid. Formulas show which atoms are joined, and no multiple bonds.", "caveat": "In rev-vdW-DF2's tests of this slab with Cl, CO and an adatom, a finer k-mesh than the energies' moved an energy of adsorption by up to 0.03 eV (1.8%), a wider cell (where the site was the same) by 0.02 eV (1.3%), and more held layers by 0.03 eV (1.8%), where the percentages are of those energies' mean size.", "series": ["Thermal ALD on CoSi₂(110) with SiH3N(CH3)2, in which the metal's precursor changes", "Thermal ALD on CoSi₂(110) from Co(acac)2, in which the co-reactant changes", "Thermal ALD from Co(acac)2 and SiH3N(CH3)2, in which the film or its face changes"], "conditions": "Co(acac)2 at 10 Pa for 2 s, then SiH3N(CH3)2 at 100 Pa for 10 s, each followed by 5 s in vacuum.", "method": {"slab": "The slab was cut from the crystal at rev-vdW-DF2's lattice (a = 5.349 Å), and is 7.6 Å thick, with its lowest 60% of atoms held and Co and Si outermost. In rev-vdW-DF2 its surface energy is 16% above that of the lowest face that was tried, (111), at chemical potentials midway between those of the film's equilibria with its two neighbouring solids.", "dft": "Plane-wave PAW DFT in our DFT code. Each adsorbed fragment and each step was calculated alone on a slab about 11 to 14 Å wide. Learned potentials proposed poses and paths, and rev-vdW-DF2 gave the structures and the adsorbates' harmonic vibrations. r²SCAN+rVV10, optB88-vdW and RPBE are single points on those. optB88-vdW is close kin to rev-vdW-DF2, so their agreement shows little. RPBE has no dispersion, and can leave a molecule unbound on those structures, which acts as a false barrier to its landing, so its kinetics means little for bulky precursors.", "network": "The steps were listed by rule: the loss of each ligand, the scissions of small fragments, chosen transfers of H and of ligands, and the ways to volatile products. A step outside that list may be faster. A metal complex or silane that any of our cycles doses is taken only in the pose in which it lands, even where a step makes it on the face. Some have a form that is lower by 0.2 to about 2 eV, so such a step can be far too slow. A larger ligand breaks down only by the one or two routes that a rough search with the learned potential PET-MAD found easiest, and takes H in one order. That choice matters: for one Ru precursor, adding other cycles' carbon fragments cut the growth 7 to 600 times, and the precursor's own deposition thousands of times.", "rates": "Harmonic transition-state theory, on the adsorbates' own modes less a saddle's lowest, with those under 50 cm⁻¹ raised to that, and ideal gases with their full entropy. There's no tunnelling, and equivalent paths count once. Diffusion and a molecule's landing in its adsorbed state are assumed to have no barrier. An atom joins or leaves a solid, with no barrier, as a bare adatom. On a flat face a lone one usually lies well above the solid, so the last ligand may leave more easily at a real step or island. A metal atom can also do so with one of the face's O, as at a kink, and in a further run with one halogen. Either can give etching, which may or may not be real. Where DFT's layers of a compound film's own elements, or of Al or Zn, gather into islands, atoms also pass straight between those and the solids, which can speed etching as well as growth, though a step's values are a lone adatom's. Other atoms first have to leave theirs.", "simulation": "Our own mean-field rate equations, with 15 sites a nm² and nothing fitted to measurements, ran from the clean face for up to 100 cycles. Residues can go on building up for thousands, so even a growth that isn't marked as still changing may later fall, or stop. By-products never return, one with a metal, Si or B but no C or H leaves no faster than its vapour pressure in that functional allows (where it isn't also a reactant, and the calculated solids and 100 Pa of O2 can make it up; RPBE's is often many powers of ten above the others', and can give false etching), and the face keeps its structure. In a cycle, residues stay on top and block the face, and a solid that their chemical potentials favour is only noted. The precursor was also run by itself, on the steps that all its cycles on this face share, and once more with its metal's carbides, nitrides, oxides and phosphides free to grow and one atomic layer of the film within reach. Any carbon of its own can also become graphite, with no barrier, in a third such run, and in no other. In those three its own O, and its N except on a nitride, are crowded as its other fragments are. No other solid has a surface of its own, so the model can miss the growth of an oxide that ends a real window. The cycles ended sooner only where they repeated exactly, or were very slow to integrate. Any others are marked as still changing if their deposit varied by over 5% plus 0.005 atoms a nm² in the last 30, unless they swing. A swing's mean can depend on the time steps. The metal and each calculated compound of the film's two elements can grow, with no barrier to nucleation or to mixing, though a bare metal atom reaches a compound only through its pure solid, and one atomic layer of the earlier film can react in each cycle, or in the whole of a reactant's run by itself. Many windows rest on that depth. Si or B that nothing takes up stays adsorbed, so its dose limits itself by assumption. Bare foreign adatoms that are under 1e-20 a site name no solid, unless the face also holds islands of them, or bare carbon chains.", "crowding": "A fragment's binding weakens as in DFT's layers of it, or of one with the same two or more atoms other than H, and steeply beyond the densest, which a small cell can make too sharp for a large ligand. Any other, and NH3, is raised by the layer's spreading pressure times its van der Waals footprint, and if it's volatile by at most its binding. Any attraction in DFT's layers is left out, unless single atoms gather into islands. A gas with a calculated vapour pressure counts as volatile above 1e-4 Pa, a sharp switch that can itself start or stop the growth. Only this cycle's own layers lend their curves, so another cycle on this face may crowd the same fragment differently. A molecule that may lie on top of the layer takes almost no room, so one that evaporates slowly can pile up past a layer. A metal complex's saddle is raised as its reactants are, and any other by the mean of its two sides. There are no hydrogen bonds between unlike species, so NH3 and H2O are hindered too much. In 5678 of our rev-vdW-DF2 calculations of a fragment or a saddle in a layer of another, made after this rule was chosen, the mean rise was 0.52 eV, and 0.80 eV by this rule, whose mean error was 0.50 eV (77% of the rises' mean size). 40% of those layers were of O, CO, Cl or F, and 75% on pure metals. A full layer can jam, since a step's products need their whole size in it, which can give a false lack of growth. Growth can be very sensitive to those sizes: making one residue 7% smaller cut one cycle's a hundredfold, and giving fragments that differ only in H their own sizes, in place of one, moved some onsets by over 200 K, in several functionals alike. The model also assumes that H crowds only H, that bare metal atoms crowd only each other, that a co-reactant's own O, N, halogen, Si, B, Al or Zn species crowd only each other (but for O beside a halide or oxide precursor), and that all the rest crowd each other. In DFT's layers those groups do crowd each other. The assumption stands in for a real layer's defects and for reactions on top of it, so the groups' amounts can add up to more than a real face holds. One further run has a single group. Where a layer was calculated in two cells, and its lone fragment binds more strongly in the wider one than in the narrower, that gain is left out, as is any smaller repulsion."}, "checks_against_measurements": ["This model missed our pass mark against published processes (70% of each outcome right, and temperatures within 50 K, better than guessing their median and 75% in order). So did an earlier version, whose cases guided its changes. It ran at its own doses, on flat faces, and is fitted to no case, but wasn't built blind to any. Growth counted, self-limited or not, at any temperature that the paper tried, unless one foreign solid stayed favoured. The figures are rev-vdW-DF2's. Its new cases are too few for a pass. Of 6 processes that grew the metal, it grew it in 3, but all of those are just old cases with one more dose. In 6 that grew an oxide or a nitride, it grew no metal, but nothing else either. For 7 precursors, its temperatures of decomposition were a mean 219 K from the published ones (42% of the absolute temperature; +162 K with its sign), or 120 K (23%; +40 K) if their carbon can become graphite, against 85 K for guessing their median. Many of the published ones are only upper bounds, and one is disputed. On the old cases, which are no test of the changes, it grew the metal in 19 of the 24 that did (RPBE in 4, and rev-vdW-DF2 in 2 if every adsorbate crowds every other), and wrongly in 3 of the 11 that didn't. It was off by 78 K (16%; +58 K) in 18 lowest reported temperatures of growth, against 47 K for guessing, and by 267 K (50%; +255 K) in 8 of decomposition, or 126 K (24%; +37 K) with graphite, against 86 K. Temperatures outside 50 to 650 °C count as those ends, and without graphite 9 of the 15 precursors didn't decompose below 650 °C. Most of the processes that grew the metal burn the ligands of Ru, Rh or Ir, and none confirms the model's growth from a chloride, or of a silicide or an aluminide.", "The model also missed our pass mark on published processes for Co, Cu, Ni, Pt, W and four nitrides, with no silicide or aluminide among them. They were listed beforehand, but the model was then changed after runs on closely related cycles, and a few weren't calculated. In rev-vdW-DF2 it grew the metal in 13 of 15 that did (7 if every adsorbate crowds every other, and 4 in RPBE), though two of those were only a Cu precursor's own decomposition. The count stayed at 13 until more of nitrogen's steps were added, which made it 14, but that came after these results had been seen, so the gain is no test. It grew the metal in just 2 of 12 more that had been set aside as poorer tests. It grew a conducting nitride in 2 of 10 that did, and only from 450 °C. Of 28 that gave an oxide, another nitride or nothing, it wrongly grew the conductor in 11 (4 with that crowding), and nothing in 14. With O₂ or O₃ as the only co-reactant, all 12 processes of Co, Cu, Ni and W really gave oxides, but it gave the metal in 7. It was off by a mean 122 K (23% of the absolute temperature; +89 K with its sign) in 11 lowest reported temperatures of growth, most of all on the nitrides, against 79 K for guessing their median. In 11 temperatures of decomposition, many only bounds and none on Cu or Ni, it was off by 264 K (51%; +264 K), or 135 K (26%; +84 K) with graphite, against 66 K. Those figures count as 650 °C the 2 that didn't grow below that, and the 7 that didn't decompose (1 with graphite).", "Against the tabulated enthalpies of 26 whole reactions of 12 precursors (halides, carbonyls and RuO₄), for each molecule of precursor, the mean absolute error was 1.57 eV (47% of the mean size) in rev-vdW-DF2, 1.59 (47%) in r²SCAN+rVV10, 1.94 (57%) in optB88-vdW and 1.76 (52%) in RPBE. Every one was too far uphill in every method, so the methods' spread doesn't show this error. VASP repeated three of them in all but RPBE, and was a further 0.05 to 0.36 eV uphill (2% to 13% of the error). In rev-vdW-DF2, 93 differences between them of over 0.3 eV (5.1 on average) were 15% off, and 95% had the right sign. So rev-vdW-DF2 missed our pass mark (0.5 eV and 15%). For 3 that burn two precursors' ligands, the mean absolute error was 5.53 eV (8.9% of the mean size) in rev-vdW-DF2, 4.46 (7.1%) in r²SCAN+rVV10, 5.67 (9.1%) in optB88-vdW and 4.88 (7.8%) in RPBE. So rev-vdW-DF2 missed our pass mark (the same).", "Against 15 barriers of small molecules on Ru, Rh, Ir and NiAl, derived from measurements (three are those of functionals that match molecular beams, one of them RPBE), the mean absolute error was 0.41 eV (46% of the mean size) in rev-vdW-DF2, 0.50 (55%) in r²SCAN+rVV10, 0.35 (39%) in optB88-vdW and 0.16 (18%) in RPBE. On average rev-vdW-DF2 put the 7 from the gas 0.56 eV (77%) too low, the 5 splittings on the surface 0.29 eV (31%) too low and the 3 recombinations 0.28 eV (22%) too high. In rev-vdW-DF2, 29 differences between them of over 0.2 eV (0.87 on average) were 58% off, and 86% had the right sign. So rev-vdW-DF2 missed our pass mark (0.2 eV and 25%, with differences under 50% off and 85% right in sign). RPBE met it. Trends between faces are barely tested. No measured case had a halogen, a precursor or a large ligand, or was on Mo or a silicide.", "Against 9 binding energies of H, O and small molecules on Ru, Rh and Ir, derived from measurements, the mean absolute error was 0.33 eV (29% of the mean size) in rev-vdW-DF2, 0.49 (43%) in r²SCAN+rVV10, 0.33 (29%) in optB88-vdW and 0.29 (25%) in RPBE. In rev-vdW-DF2, all of them were too strong. RPBE's error is mostly that of NH₃ and two alkanes, which it binds too weakly or not at all. In rev-vdW-DF2, 7 differences between them of over 0.2 eV (0.61 on average) were 25% off, and 100% had the right sign. So rev-vdW-DF2 missed our pass mark (0.2 eV and 25%, with differences under 50% off and 85% right in sign). Trends between faces are barely tested. No measured case had a halogen, a precursor or a large ligand, or was on Mo or a compound."], "this_network": {"fragments": 106, "steps": {"with a saddle": 155, "with an estimated top": 2, "dropped, since a fragment of theirs falls apart by itself": 1}, "layers": 21}, "how_steps_are_given": "Each functional's list is the reaction energy and the barrier (electronic, in eV), and log10 of the rate constant per second at 200, 300 and 400 °C. All are for the bare face, and count from reactants that lie apart, so crowding changes them. A rate is the constant times each reactant's coverage, and a landing's is for one site at its dose's pressure. The bonds and the prefactor are rev-vdW-DF2's, and the prefactor goes with the electronic barrier at 300 °C. The lists of fastest steps rank only scissions, chosen transfers and desorption, and not additions or most other reverse steps, which may be faster.", "cycle": {"simulation": "rev-vdW-DF2's at 400 °C", "outcome": "no growth of CoSi2, with solid C favoured", "route": "A closed route for one unit of film, which doesn't run at any useful rate. It's pieced together from the commonest steps in any of that simulation's cycles, with a preference for taking up a co-reactant and for ordinary by-products.", "net": {"reaction": "Co(acac)2(g) + 2 SiH3N(CH3)2(g) → CoSi2(s) + 6/5 CH2CCCCH2(g) + 2 CH3NCH2(g) + 4 CO(g) + 43/5 H2(g)", "electronic energy, and free energy at 200, 300 and 400 °C with each gas at 1 bar, in eV": {"rev-vdW-DF2": [11.78, 1.49, -0.27, -2.04], "r²SCAN+rVV10": [13.71, 3.43, 1.67, -0.11], "optB88-vdW": [11.87, 1.58, -0.18, -1.95], "RPBE": [10.24, -0.05, -1.81, -3.58]}, "agreement": "The functionals disagree on the sign at 300 °C, where they differ by up to 3.48 eV, or 354% of its mean size.", "by_other_methods": {"about": "Enthalpy at 298 K, partly from measurement. The gases and the solid's free atoms are in each method, in Gaussians, with rev-vdW-DF2's vibrations. The atoms condense by their elements' measured enthalpies of sublimation (CRC Handbook, 2000), and a compound forms from its elements in rev-vdW-DF2. It has no spin–orbit coupling, whose lowering of a heavy atom would put deposition further downhill. No rate or simulation uses it. Against the tabulated enthalpies of 12 reductions of gaseous halides and oxides by H₂, the mean absolute error was 0.46 eV (20% of the mean size) in ωB97M-V, 0.55 (23%) in ωB97M(2) and 0.35 (15%) in CCSD(T). So ωB97M-V missed our pass mark (0.5 eV and 15%). On the 26 reactions by which the slabs' methods were checked, the mean absolute error was 0.72 eV (21% of the mean size) in ωB97M-V, 0.85 (25%) in ωB97M(2) and 0.32 (9.4%) in CCSD(T). On the 3 that burn ligands, the mean absolute error was 1.68 eV (2.7% of the mean size) in ωB97M-V, 1.68 (2.7%) in ωB97M(2) and 0.32 (2.1%) in CCSD(T) (on the 1 that gave a value). No scored case had Rh or Ir. The double hybrid ωB97M(2) can break down on Ni and Co complexes: it gives 4.0 eV for Ni(CO)4 → Ni + 4 CO, over twice CCSD(T)'s 1.9. No scored case had Co.", "enthalpy_at_25_°C_eV": {"ωB97M-V": 10.3, "ωB97M(2)": 10.3}}}, "doses": [{"dose": "Co(acac)2", "sum": "Co(acac)2(g) + 2 Si* → CoSi2(s) + 6/5 CH2CCCCH2(g) + 4/5 CH2CCCCH* + 17/5 H2(g) + 4 O*", "steps": [{"step": "Co(acac)2(g) → Co(acac)2*", "rev-vdW-DF2": [-3.08, 0.0, 3.7, 3.7, 3.6], "r²SCAN+rVV10": [-3.24, 0.0, 3.7, 3.7, 3.6], "optB88-vdW": [-3.13, 0.0, 3.7, 3.7, 3.6], "RPBE": [-0.18, 0.0, -2.6, -2.8, -2.9]}, {"step": "Co(acac)2* → Co(acac)* + acac*", "rev-vdW-DF2": [-1.63, 0.94, 3.5, 5.3, 6.5], "r²SCAN+rVV10": [-1.48, 0.51, 8.1, 9.1, 9.7], "optB88-vdW": [-1.41, 0.9, 4.0, 5.6, 6.8], "RPBE": [-1.59, 0.23, 11.1, 11.5, 11.8], "bonds_at_the_saddle": "Co–O 2.28 Å", "log10_prefactor": 13.6}, {"step": "Co(acac)* → Co(CH3C(O)CC(CH3)O)* + H*", "note": "Its top is the highest of several saddles.", "rev-vdW-DF2": [-0.03, 0.65, 6.7, 7.8, 8.6], "r²SCAN+rVV10": [-0.09, 0.73, 5.8, 7.1, 8.0], "optB88-vdW": [0.02, 0.7, 6.1, 7.4, 8.2], "RPBE": [-0.14, 0.53, 8.0, 8.9, 9.6], "bonds_at_the_saddle": "C–H 1.11 Å", "log10_prefactor": 13.5}, {"step": "Co(CH3C(O)CC(CH3)O)* → Co* + CH3C(O)CC(CH3)O*", "rev-vdW-DF2": [-0.48, 0.37, 8.7, 9.4, 9.9], "r²SCAN+rVV10": [-0.53, 0.36, 8.7, 9.4, 9.9], "optB88-vdW": [-0.57, 0.3, 9.3, 9.9, 10.3], "RPBE": [-0.43, 0.15, 10.9, 11.2, 11.5], "bonds_at_the_saddle": "Co–C 2.70 Å", "log10_prefactor": 12.6}, {"step": "acac* → CH3C(O)CC(CH3)O* + H*", "rev-vdW-DF2": [0.21, 0.66, 8.1, 9.1, 9.8], "r²SCAN+rVV10": [0.15, 0.7, 7.6, 8.6, 9.4], "optB88-vdW": [0.2, 0.67, 7.9, 8.9, 9.7], "RPBE": [0.23, 0.73, 7.3, 8.4, 9.2], "bonds_at_the_saddle": "C–H 1.88 Å", "log10_prefactor": 14.8}, {"step": "CH3C(O)CC(CH3)O* → CH3CCC(CH3)O* + O*", "times": "2", "rev-vdW-DF2": [-0.99, 0.58, 7.4, 8.4, 9.2], "r²SCAN+rVV10": [-1.04, 0.54, 7.8, 8.8, 9.5], "optB88-vdW": [-1.01, 0.68, 6.2, 7.5, 8.4], "RPBE": [-1.11, 0.47, 8.6, 9.4, 10.0], "bonds_at_the_saddle": "C–O 1.72 Å", "log10_prefactor": 13.5}, {"step": "CH3CCC(CH3)O* → CH3CCCCH3* + O*", "times": "2", "rev-vdW-DF2": [-0.79, 0.74, 4.8, 6.1, 7.0], "r²SCAN+rVV10": [-0.84, 0.65, 5.8, 6.9, 7.6], "optB88-vdW": [-0.82, 0.85, 3.7, 5.2, 6.2], "RPBE": [-0.79, 1.11, 0.9, 2.8, 4.2], "bonds_at_the_saddle": "C–O 1.54 Å", "log10_prefactor": 12.6}, {"step": "CH3CCCCH3* → CH3CCCCH2* + H*", "times": "2", "rev-vdW-DF2": [0.08, 0.54, 7.4, 8.2, 8.7], "r²SCAN+rVV10": [-0.12, 0.38, 9.2, 9.6, 10.0], "optB88-vdW": [0.07, 0.65, 6.2, 7.2, 7.9], "RPBE": [0.29, 0.95, 3.1, 4.6, 5.7], "bonds_at_the_saddle": "C–H 1.56 Å", "log10_prefactor": 12.9}, {"step": "CH3CCCCH2* → CH2CCCCH2* + H*", "times": "2", "rev-vdW-DF2": [0.37, 0.73, 6.2, 7.3, 8.0], "r²SCAN+rVV10": [0.3, 0.74, 6.0, 7.2, 8.0], "optB88-vdW": [0.51, 0.88, 4.5, 5.9, 6.9], "RPBE": [0.69, 1.02, 3.0, 4.7, 5.9], "bonds_at_the_saddle": "C–H 1.72 Å", "log10_prefactor": 13.6}, {"step": "CH2CCCCH2* → CH2CCCCH* + H*", "times": "4/5", "rev-vdW-DF2": [0.18, 0.6, 7.4, 8.4, 9.0], "r²SCAN+rVV10": [0.01, 0.55, 8.0, 8.8, 9.4], "optB88-vdW": [0.26, 0.67, 6.7, 7.8, 8.6], "RPBE": [0.29, 0.75, 5.9, 7.1, 8.0], "bonds_at_the_saddle": "C–H 1.73 Å", "log10_prefactor": 13.7}, {"step": "CH2CCCCH2* → CH2CCCCH2(g)", "times": "6/5", "rev-vdW-DF2": [3.3, 3.3, -14.8, -8.8, -4.6], "r²SCAN+rVV10": [3.72, 3.72, -19.3, -12.5, -7.8], "optB88-vdW": [3.14, 3.14, -13.1, -7.4, -3.4], "RPBE": [1.86, 1.86, 0.5, 3.9, 6.2], "log10_prefactor": 20.2}, {"step": "2 H* → H2*", "times": "17/5", "rev-vdW-DF2": [0.13, 0.34, 10.7, 11.4, 11.8], "r²SCAN+rVV10": [0.29, 0.49, 9.2, 10.1, 10.7], "optB88-vdW": [0.09, 0.34, 10.7, 11.4, 11.8], "RPBE": [0.07, 0.31, 11.1, 11.7, 12.1], "bonds_at_the_saddle": "H–H 1.38 Å", "log10_prefactor": 14.4}, {"step": "H2* → H2(g)", "times": "17/5", "rev-vdW-DF2": [0.39, 0.39, 11.3, 11.8, 12.2], "r²SCAN+rVV10": [0.52, 0.52, 9.9, 10.7, 11.2], "optB88-vdW": [0.36, 0.36, 11.6, 12.1, 12.4], "RPBE": [0.22, 0.22, 13.0, 13.1, 13.1], "log10_prefactor": 15.3}, {"step": "Co* → Co(s)", "reaction_energy_eV": {"rev-vdW-DF2": 1.18, "r²SCAN+rVV10": 1.08, "optB88-vdW": 1.07, "RPBE": 1.26}}, {"step": "1/2 Co(s) + Si* → 1/2 CoSi2(s)", "times": "2", "reaction_energy_eV": {"rev-vdW-DF2": -0.68, "r²SCAN+rVV10": -0.55, "optB88-vdW": -0.61, "RPBE": -0.56}}]}, {"dose": "SiH3N(CH3)2", "sum": "2 SiH3N(CH3)2(g) + 4/5 CH2CCCCH* + 4 O* → 2 CH3NCH2(g) + 4 CO(g) + 26/5 H2(g) + 2 Si*", "steps": [{"step": "SiH3N(CH3)2(g) → SiH3N(CH3)2*", "times": "2", "rev-vdW-DF2": [-0.93, 0.0, 5.0, 4.9, 4.9], "r²SCAN+rVV10": [-1.09, 0.0, 5.0, 4.9, 4.9], "optB88-vdW": [-0.97, 0.0, 5.0, 4.9, 4.9], "RPBE": [0.11, 0.11, -2.1, -1.7, -1.3]}, {"step": "SiH3N(CH3)2* → SiH2N(CH3)2* + H*, with no saddle by assumption", "times": "2", "note": "Many starts of SiH3N(CH3)2* fell apart as they relaxed on the learned potential PET-MAD, so the simulation lets it split and rejoin with no saddle, beside any path that has one. DFT didn't test that.", "reaction_energy_eV": {"rev-vdW-DF2": -0.78, "r²SCAN+rVV10": -0.95, "optB88-vdW": -0.68, "RPBE": -0.63}}, {"step": "SiH2N(CH3)2* → SiHN(CH3)2* + H*", "times": "2", "rev-vdW-DF2": [0.04, 0.11, 13.0, 13.1, 13.1], "r²SCAN+rVV10": [-0.06, 0.08, 13.0, 13.1, 13.1], "optB88-vdW": [0.09, 0.15, 13.0, 13.1, 13.1], "RPBE": [-0.33, 0.0, 13.0, 13.1, 13.1], "bonds_at_the_saddle": "Si–H 2.18 Å", "log10_prefactor": 14.0}, {"step": "SiHN(CH3)2* → SiN(CH3)2* + H*", "times": "2", "rev-vdW-DF2": [-0.36, 0.18, 11.6, 11.8, 12.0], "r²SCAN+rVV10": [-0.58, 0.03, 13.0, 13.1, 13.1], "optB88-vdW": [-0.2, 0.25, 10.8, 11.2, 11.5], "RPBE": [-0.34, 0.08, 12.7, 12.8, 12.8], "bonds_at_the_saddle": "Si–H 2.28 Å", "log10_prefactor": 13.5}, {"step": "SiN(CH3)2* → N(CH3)2* + Si*", "times": "2", "rev-vdW-DF2": [0.08, 1.02, 0.7, 2.6, 3.9], "r²SCAN+rVV10": [0.09, 1.17, -0.9, 1.3, 2.8], "optB88-vdW": [-0.02, 0.94, 1.5, 3.3, 4.5], "RPBE": [0.49, 1.4, -3.3, -0.7, 1.1], "bonds_at_the_saddle": "N–Si 2.41 Å", "log10_prefactor": 11.6}, {"step": "CH2CCCCH* → CH2CCC* + CH*", "times": "4/5", "rev-vdW-DF2": [0.23, 1.3, 0.3, 2.6, 4.3], "r²SCAN+rVV10": [0.05, 1.39, -0.7, 1.8, 3.6], "optB88-vdW": [0.2, 1.17, 1.7, 3.8, 5.3], "RPBE": [0.09, 1.16, 1.7, 3.8, 5.3], "bonds_at_the_saddle": "C–C 2.39 Å", "log10_prefactor": 14.0}, {"step": "CH2CCC* → CH2C* + C2*", "times": "4/5", "rev-vdW-DF2": [0.79, 1.68, -3.9, -0.9, 1.3], "r²SCAN+rVV10": [0.79, 1.7, -4.2, -1.1, 1.1], "optB88-vdW": [0.6, 1.6, -3.0, -0.2, 1.9], "RPBE": [0.72, 1.64, -3.5, -0.6, 1.5], "bonds_at_the_saddle": "C–C 2.31 Å", "log10_prefactor": 13.9}, {"step": "N(CH3)2* → CH3NCH2* + H*", "times": "2", "rev-vdW-DF2": [0.29, 1.18, 1.3, 3.3, 4.7], "r²SCAN+rVV10": [0.25, 1.14, 1.8, 3.7, 5.0], "optB88-vdW": [0.23, 1.27, 0.3, 2.5, 4.0], "RPBE": [0.12, 1.19, 1.3, 3.2, 4.6], "bonds_at_the_saddle": "C–H 1.58 Å", "log10_prefactor": 13.7}, {"step": "CH3NCH2* → CH3NCH2(g)", "times": "2", "rev-vdW-DF2": [1.89, 1.89, -1.8, 1.5, 3.9], "r²SCAN+rVV10": [2.09, 2.09, -3.9, -0.2, 2.4], "optB88-vdW": [1.98, 1.98, -2.7, 0.8, 3.2], "RPBE": [1.13, 1.13, 6.4, 8.3, 9.6], "log10_prefactor": 18.2}, {"step": "CH2C* → CHC* + H*", "times": "4/5", "rev-vdW-DF2": [0.41, 1.16, 2.1, 4.0, 5.4], "r²SCAN+rVV10": [0.14, 0.96, 4.3, 5.8, 6.9], "optB88-vdW": [0.56, 1.36, 0.0, 2.3, 3.9], "RPBE": [0.53, 1.21, 1.6, 3.6, 5.1], "bonds_at_the_saddle": "C–H 1.55 Å", "log10_prefactor": 14.3}, {"step": "CHC* → C2* + H*", "times": "4/5", "rev-vdW-DF2": [0.43, 1.29, 0.8, 3.1, 4.6], "r²SCAN+rVV10": [0.31, 1.4, -0.4, 2.0, 3.7], "optB88-vdW": [0.41, 1.31, 0.6, 2.9, 4.5], "RPBE": [0.49, 1.3, 0.7, 2.9, 4.5], "bonds_at_the_saddle": "C–H 1.61 Å", "log10_prefactor": 14.4}, {"step": "C2* → 2 C*", "times": "8/5", "rev-vdW-DF2": [0.64, 1.59, -3.5, -0.6, 1.4], "r²SCAN+rVV10": [0.49, 1.84, -6.2, -2.8, -0.5], "optB88-vdW": [0.66, 1.55, -3.1, -0.3, 1.7], "RPBE": [0.55, 1.69, -4.5, -1.5, 0.7], "bonds_at_the_saddle": "C–C 2.17 Å", "log10_prefactor": 13.3}, {"step": "CH* + O* → HCO*", "times": "4", "rev-vdW-DF2": [1.52, 1.95, -7.4, -3.8, -1.3], "r²SCAN+rVV10": [1.79, 2.25, -10.7, -6.5, -3.6], "optB88-vdW": [1.5, 1.96, -7.5, -3.9, -1.4], "RPBE": [1.47, 2.02, -8.1, -4.4, -1.8], "bonds_at_the_saddle": "C–O 1.76 Å", "log10_prefactor": 13.3}, {"step": "HCO* → CO* + H*", "times": "4", "rev-vdW-DF2": [-0.49, 0.72, 6.4, 7.7, 8.6], "r²SCAN+rVV10": [-0.57, 0.77, 6.0, 7.3, 8.3], "optB88-vdW": [-0.44, 0.79, 5.8, 7.2, 8.2], "RPBE": [-0.67, 0.61, 7.6, 8.7, 9.4], "bonds_at_the_saddle": "C–H 1.13 Å", "log10_prefactor": 14.1}, {"step": "CO* → CO(g)", "times": "4", "rev-vdW-DF2": [1.72, 1.72, -1.8, 1.2, 3.3], "r²SCAN+rVV10": [1.85, 1.85, -3.2, 0.1, 2.4], "optB88-vdW": [1.71, 1.71, -1.7, 1.3, 3.4], "RPBE": [1.39, 1.39, 1.7, 4.1, 5.8], "log10_prefactor": 16.3}, {"step": "C* + H* → CH*", "times": "16/5", "rev-vdW-DF2": [-0.91, 0.87, 4.3, 5.9, 7.0], "r²SCAN+rVV10": [-0.86, 1.02, 2.8, 4.7, 6.0], "optB88-vdW": [-0.91, 0.89, 4.2, 5.8, 6.9], "RPBE": [-0.96, 0.9, 4.0, 5.7, 6.8], "bonds_at_the_saddle": "C–H 1.75 Å", "log10_prefactor": 13.6}, {"step": "2 H* → H2*", "times": "26/5", "values": "as above"}, {"step": "H2* → H2(g)", "times": "26/5", "values": "as above"}]}]}, "competing_reactions": {"fastest_steps_of_each_reactant_and_ligand": {"Co(acac)2*": [{"step": "Co(acac)2* → Co(acac)* + acac*", "values": "as above"}, {"step": "Co(acac)2* → Co(CH3C(O)CC(CH3)O)(acac)* + H*", "rev-vdW-DF2": [0.56, 1.27, 2.1, 4.2, 5.6], "r²SCAN+rVV10": [0.66, 1.43, 0.4, 2.8, 4.5], "optB88-vdW": [0.7, 1.3, 1.8, 3.9, 5.5], "RPBE": [0.32, 1.31, 1.7, 3.8, 5.4], "bonds_at_the_saddle": "C–H 1.83 Å", "log10_prefactor": 15.4}, {"step": "Co(acac)2* + H* → Co(acac)* + Hacac*", "note": "Its top isn't a converged saddle, but is held where a learned potential's was.", "rev-vdW-DF2": [-1.21, -9.1, -5.1, -2.4], "r²SCAN+rVV10": [-0.93, 2.24, -10.4, -6.3, -3.3], "optB88-vdW": [-0.95, 2.11, -9.0, -5.1, -2.3], "RPBE": [-1.01, 1.92, -6.9, -3.4, -0.9], "log10_prefactor": 13.5}, {"step": "Co(acac)2* → Co(acac)2(g)", "rev-vdW-DF2": [3.08, 3.08, -11.7, -6.0, -2.0], "r²SCAN+rVV10": [3.24, 3.24, -13.3, -7.3, -3.2], "optB88-vdW": [3.13, 3.13, -12.1, -6.4, -2.3], "RPBE": [0.18, 0.18, 13.0, 13.1, 13.1], "log10_prefactor": 21.1}], "SiH3N(CH3)2*": [{"step": "SiH3N(CH3)2* → SiH2N(CH3)2* + H*, with no saddle by assumption", "values": "as above"}, {"step": "SiH3N(CH3)2* → SiH2N(CH3)2* + H*", "note": "Its top is the highest of several saddles.", "rev-vdW-DF2": [-0.78, 0.11, 11.1, 11.3, 11.4], "r²SCAN+rVV10": [-0.95, 0.19, 10.2, 10.5, 10.8], "optB88-vdW": [-0.68, 0.08, 11.4, 11.5, 11.6], "RPBE": [-0.63, 0.07, 11.6, 11.7, 11.7], "bonds_at_the_saddle": "Si–H 1.52 Å", "log10_prefactor": 12.3}, {"step": "SiH3N(CH3)2* → SiH3N(CH3)2(g)", "rev-vdW-DF2": [0.93, 0.93, 9.0, 10.5, 11.5], "r²SCAN+rVV10": [1.09, 1.09, 7.3, 9.1, 10.3], "optB88-vdW": [0.97, 0.97, 8.5, 10.1, 11.2], "RPBE": [-0.11, 0.0, 13.0, 13.1, 13.1], "log10_prefactor": 18.7}], "acac*": [{"step": "acac* → CH3C(O)CC(CH3)O* + H*", "values": "as above"}, {"step": "acac* → CH3C(CH)O* + CH3CO*", "rev-vdW-DF2": [-0.03, 0.61, 7.5, 8.6, 9.4], "r²SCAN+rVV10": [-0.15, 0.64, 7.2, 8.3, 9.1], "optB88-vdW": [-0.02, 0.61, 7.6, 8.6, 9.4], "RPBE": [-0.21, 0.52, 8.5, 9.4, 10.1], "bonds_at_the_saddle": "C–C 2.16 Å", "log10_prefactor": 14.0}, {"step": "acac* → CH3CCHC(CH3)O* + O*", "rev-vdW-DF2": [-1.22, 0.56, 7.6, 8.5, 9.2], "r²SCAN+rVV10": [-1.37, 0.56, 7.5, 8.5, 9.2], "optB88-vdW": [-1.24, 0.59, 7.2, 8.2, 8.9], "RPBE": [-1.21, 0.67, 6.4, 7.5, 8.4], "bonds_at_the_saddle": "C–O 1.78 Å", "log10_prefactor": 13.4}]}, "the_precursor_alone": {"about": "One dose and purge of the precursor on the clean face at 400 °C, in rev-vdW-DF2's simulation.", "gases_given_off_less_taken_up_per_nm2": {"H2(g)": 4.1, "Co(acac)2(g)": -1.1, "C2H2(g)": 0.23, "CH3CCH(g)": 0.22}, "left_on_each_nm2": {"Si*": 7.1, "O*": 4.2, "Co*": 3.9, "CH2CCCCH*": 1.5, "CH2CCC*": 0.47, "C2*": 0.13}, "one_of_its_routes": "Co(acac)2(g) → Co* + 2 CH2CCCCH* + 4 H2(g) + 4 O*", "steps": [{"step": "Co(acac)2(g) → Co(acac)2*", "values": "as above"}, {"step": "Co(acac)2* → Co(acac)* + acac*", "values": "as above"}, {"step": "Co(acac)* → Co(CH3C(O)CC(CH3)O)* + H*", "values": "as above"}, {"step": "Co(CH3C(O)CC(CH3)O)* → Co* + CH3C(O)CC(CH3)O*", "values": "as above"}, {"step": "acac* → CH3C(O)CC(CH3)O* + H*", "values": "as above"}, {"step": "CH3C(O)CC(CH3)O* → CH3CCC(CH3)O* + O*", "times": "2", "values": "as above"}, {"step": "CH3CCC(CH3)O* → CH3CCCCH3* + O*", "times": "2", "values": "as above"}, {"step": "CH3CCCCH3* → CH3CCCCH2* + H*", "times": "2", "values": "as above"}, {"step": "CH3CCCCH2* → CH2CCCCH2* + H*", "times": "2", "values": "as above"}, {"step": "CH2CCCCH2* → CH2CCCCH* + H*", "times": "2", "values": "as above"}, {"step": "2 H* → H2*", "times": "4", "values": "as above"}, {"step": "H2* → H2(g)", "times": "4", "values": "as above"}]}, "by_thermodynamics": {"about": "Each reactant's most favourable overall reaction by itself or with the film, whatever its rate, among the calculated solids and this network's gases, by rev-vdW-DF2's free energy at 300 °C.", "Co(acac)2": {"reaction": "13 CoSi2(s) + Co(acac)2(g) → 14 CoSi(s) + 2 SiO2(s) + 10 SiC(s) + 7 H2(g)", "electronic energy, and free energy at 200, 300 and 400 °C with each gas at 1 bar, in eV": {"rev-vdW-DF2": [-13.3, -16.89, -17.33, -17.77], "r²SCAN+rVV10": [-13.36, -16.95, -17.39, -17.83], "optB88-vdW": [-13.88, -17.47, -17.92, -18.35], "RPBE": [-9.16, -12.75, -13.19, -13.63]}, "agreement": "The functionals agree on the sign at 300 °C, where they differ by up to 4.73 eV, or 29% of its mean size."}, "SiH3N(CH3)2": {"reaction": "7/4 CoSi2(s) + SiH3N(CH3)2(g) → 1/4 Si3N4(s) + 7/4 CoSi(s) + 2 SiC(s) + 9/2 H2(g)", "electronic energy, and free energy at 200, 300 and 400 °C with each gas at 1 bar, in eV": {"rev-vdW-DF2": [-1.85, -4.07, -4.39, -4.71], "r²SCAN+rVV10": [-1.9, -4.12, -4.44, -4.76], "optB88-vdW": [-1.97, -4.19, -4.51, -4.83], "RPBE": [-0.74, -2.96, -3.28, -3.61]}, "agreement": "The functionals agree on the sign at 300 °C, where they differ by up to 1.23 eV, or 30% of its mean size."}}, "decomposition_in_the_gas": {"method": "Single points in Gaussian bases in our DFT code, on PBE0-D3(BJ) structures, for the single steps that a search with the learned potential OrbMol-v2 found likeliest. Saddles have transition-state theory's rates, and bonds that break without one a ceiling, from rejoining at every collision. The rates are for 10 Pa of the vapour in 100 Pa of N2, and are forward ones alone, so less is lost where the products rejoin. Surfaces, chains and routes of several steps aren't counted, and can be far faster. Against 5 measured rates of silanes' and aluminium alkyls' eliminations at high pressure, the rates were off by a mean factor of 18.1 in ωB97M-V, 19.8 in PBE0-D3(BJ) and 86.0 in r²SCAN-D4. As free-energy barriers, in ωB97M-V, 8 differences between them of over 0.2 eV (0.68 on average) were 29% off, and 100% had the right sign. So ωB97M-V missed our pass mark (tenfold, with differences under 50% off and 85% right in sign). No transition metal's rate was checked, nor the slowing at low pressure. These rates aren't in the simulation.", "Co(acac)2": {"fastest_at_400_°C": "Co(acac)2 → Co(acac)(CH3) + CH3C(O)CHCO", "log10 of a ceiling on the calculated channels' forward rate per second at 200, 300 and 400 °C": {"ωB97M-V": [-13.3, -8.4, -4.9], "PBE0-D3(BJ)": [-13.6, -8.6, -5.1], "r²SCAN-D4": [-11.6, -6.2, -3.0], "ωB97M(2)": [-12.9, -8.0, -4.6]}}, "SiH3N(CH3)2": {"fastest_at_400_°C": "SiH3N(CH3)2 → SiHN(CH3)2 + H2", "log10 of the calculated channels' forward rate per second at 200, 300 and 400 °C": {"ωB97M-V": [-14.8, -9.8, -6.3], "PBE0-D3(BJ)": [-13.4, -8.7, -5.3], "r²SCAN-D4": [-12.9, -8.3, -4.9], "ωB97M(2)": [-15.8, -10.6, -7.0], "CCSD(T)": [-15.0, -10.0, -6.5]}}}}, "simulated_growth": {"about": "Simulated every 25 °C. Growth is the metal's atoms a nm² in the last cycle, and counts from 0.15. It's unlimited, as in chemical vapour deposition, if it's over 30 or if a dose of the precursor by itself still deposits over a quarter as much after 200 to 1,900 s of it, on the shared steps, which lack any traps or routes that this cycle's add. That deposit may then still be changing, by tenfold or more. What one reactant deposits otherwise is named at about that share, and etching is a net loss of the metal. Such rates assume an endless supply of gas. Self-limited growth needn't be saturated, since the cycle may clear the residues that stop a reactant by itself. A window is where growth is self-limited, the metal's share of the deposit is within 9 at.% of the film's, the precursor doesn't go on depositing with its residues, and no foreign solid is named. One is named only if it's favoured at the end of every dose (in unlimited growth, of the precursor's), among the elements and the incomplete set of compounds, nearly all binary, that were calculated. The face also has to hold over one atom a nm² of each of its foreign elements, even if only in whole ligands, so a solid may be favoured within a window too. Of several, the one that gains most for each of its atoms is named, though another may be more stable. All four functionals put every checked deposition from a halide, a carbonyl or RuO4 too far uphill, by about half of its enthalpy's mean size, so a lack of growth, or etching, may be false even where they agree.", "doubt": "The precursor's carbon has no sink in the model's main runs, so any that stays shuts the face, and limits the growth by assumption. A lack of deposition by the precursor alone, or a window's upper end, is therefore no sign that it's stable. In the other limit, if its carbon can also become graphite with no barrier, which may be too easy, the precursor alone still stops up to 650 °C in rev-vdW-DF2. Other residues, or fragments that don't reach bare C, can still shut the face, so that is no sign of stability either. Each functional takes free Co(acac)2 at its own lowest spin, with 1 unpaired electron in rev-vdW-DF2, but 3 in r²SCAN+rVV10. On the face they all began from rev-vdW-DF2's spin, so one that favours another may bind it too weakly, by up to several tenths of an eV. Near or below the simulated amounts of O*, DFT's layers rebuild the face or react, so their saturation is unsure, and a real face may go on reacting.", "rev-vdW-DF2": {"outcomes": {"50 to 650 °C": "no growth of CoSi2, with solid C favoured"}, "°C": [100, 150, 200, 250, 300, 350, 400], "Co in a cycle": [0, 0, 0, 0, 0, 0, 0], "Si in a cycle": [0, 0, 0, 0, 0, 0, 0], "Co from the precursor alone, with no sink for its carbon": [0, 0, 0, 0, 0, 0, 0], "Co from the precursor alone, if its residues can form solids, and its carbon graphite, with no barrier": [0, 0, 0, 0, 0, 0.019, 0.0069], "still_changing_in_the_last_cycle": "125 and 550 to 575 °C", "C left in broken ligands by its first dose": [20, 19, 15, 9.4, 9.5, 9.6, 9.5], "at_400_°C_where_the_cycles_give_no_growth": {"left_on_each_nm2": {"Si*": 15, "O*": 4.2, "CH2CCC*": 1.6, "C2*": 1.1}, "most_limiting_step": "None was confirmed. Making Co(acac)2* → Co(CH3C(O)CC(CH3)O)(acac)* + H* ten times faster both ways raises the growth a few cycles later from 3.6e-06 to 7.4e-06, the most of 40 tried that pile up no residue, but that gain fades. Over the last 20 of 200 more cycles the mean growth is 6.4e-07 with that haste, and 3.1e-07 without. No other step was followed so long."}}, "r²SCAN+rVV10": {"outcomes": {"50 °C": "no growth of CoSi2, with solid SiO2 favoured", "75 to 650 °C": "no growth of CoSi2, with solid C favoured"}, "°C": [100, 150, 200, 250, 300, 350, 400], "Co in a cycle": [0, 0, 0, 0, 0, 0, 0], "Si in a cycle": [0, 0, 0, 0, 0, 0, 0], "Co from the precursor alone, with no sink for its carbon": [0, 0, 0, 0, 0, 0, 0], "Co from the precursor alone, if its residues can form solids, and its carbon graphite, with no barrier": [0, 0, 0, 0, 0, 0, 0.015], "still_changing_in_the_last_cycle": "650 °C", "C left in broken ligands by its first dose": [12, 12, 10, 10, 10, 10, 9.7], "at_400_°C_where_the_cycles_give_no_growth": {"left_on_each_nm2": {"Si*": 15, "O*": 4.6, "C2*": 1.4, "CH2CCC*": 1.4}, "most_limiting_step": "The face is still slowly filling with C and O, of which the doses remove less than they bring."}}, "optB88-vdW": {"outcomes": {"50 to 650 °C": "no growth of CoSi2, with solid C favoured"}, "°C": [100, 150, 200, 250, 300, 350, 400], "Co in a cycle": [0, 0, 0, 0, 0, 0, 0], "Si in a cycle": [0, 0, 0, 0, 0, 0, 0], "Co from the precursor alone, with no sink for its carbon": [0, 0, 0, 0, 0, 0, 0], "Co from the precursor alone, if its residues can form solids, and its carbon graphite, with no barrier": [0, 0, 0, 0, 0, 0, 0], "still_changing_in_the_last_cycle": "100 and 550 to 650 °C", "C left in broken ligands by its first dose": [22, 20, 12, 7.9, 8.8, 8.7, 8.4], "at_400_°C_where_the_cycles_give_no_growth": {"left_on_each_nm2": {"Si*": 15, "O*": 5.0, "CH2CCC*": 1.4, "C2*": 1.1}, "most_limiting_step": "C* + O* → CO*, in the dose and purge of SiH3N(CH3)2. Its barrier on the bare face is 2.21 eV. Made ten times faster both ways, it raises the growth a few cycles later from 2.5e-06 to 3.8e-06, the most of 35 tried that pile up no residue. Over the last 20 of 200 more cycles the mean growth is 5.3e-05 with that haste, and 1.7e-07 without."}}, "RPBE": {"outcomes": {"50 to 200 °C": "no growth of CoSi2, with solid C favoured", "225 °C": "no growth of CoSi2", "250 to 450 °C": "no growth of CoSi2, with solid C favoured", "475 to 650 °C": "no growth of CoSi2"}, "°C": [100, 150, 200, 250, 300, 350, 400], "Co in a cycle": [0.045, 0, 0.0072, 0, 0, 0, 0], "Si in a cycle": [0.092, 0, 0.014, 0.0077, 0.0061, 0.0058, 0.006], "Co from the precursor alone, with no sink for its carbon": [0, 0, 0, 0, 0, 0, 0], "Co from the precursor alone, if its residues can form solids, and its carbon graphite, with no barrier": [0, 0, 0, 0, 0, 0, 0], "still_changing_in_the_last_cycle": "75 to 100 and 200 to 275 °C", "C left in broken ligands by its first dose": [0.0076, 0.0057, 0, 0, 0, 0, 0], "at_400_°C_where_the_cycles_give_no_growth": {"left_on_each_nm2": {"Si*": 15, "Co*": 1.9, "C2*": 0.71, "O*": 0.17}, "most_limiting_step": "None was confirmed. Making SiH3N(CH3)2* → SiH2N(CH3)2* + H* ten times faster both ways raises the growth a few cycles later from 0.0028 to 0.017, the most of 18 tried that pile up no residue, but that gain fades. Over the last 20 of 200 more cycles the mean growth is 0.0013 with that haste, and 0.0011 without. No other step was followed so long."}}, "rev-vdW-DF2, if every adsorbate crowds every other": {"50 to 200 °C": "no growth of CoSi2, with solid C favoured", "225 to 625 °C": "no growth of CoSi2, with solid SiO2 favoured", "650 °C": "no growth of CoSi2"}}, "one_simulated_cycle": {"about": "Cycle 100 of rev-vdW-DF2's simulation at 400 °C, on each nm². Only the largest amounts are given.", "doses": [{"dose": "Co(acac)2", "gases_given_off_less_taken_up": {}, "left_after_its_purge": {"Si*": 15, "O*": 4.2, "CH2CCC*": 1.6, "C2*": 1.1}, "change_in_solids": {}}, {"dose": "SiH3N(CH3)2", "gases_given_off_less_taken_up": {}, "left_after_its_purge": {"Si*": 15, "O*": 4.2, "CH2CCC*": 1.6, "C2*": 1.1}, "change_in_solids": {}}]}, "simulated_window_up_to_400_°C": {"rev-vdW-DF2": "none", "r²SCAN+rVV10": "none", "optB88-vdW": "none", "RPBE": "none", "agreement": "No functional has one.", "rev-vdW-DF2, if every adsorbate crowds every other": "none"}}